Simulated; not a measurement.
{"material": "P6₃/mmc Cd(0001) on P2₁3 PdGa(100)", "family": "joints between two conductors", "design": {"substrate": "PdGa", "film": "Cd", "fit": 1}, "method": "One abrupt interface between two stoichiometric slabs in vacuum, at 0 K, with the film strained to the substrate. Indices are on the axes of each space group's standard setting. Each crystal was relaxed beforehand in r²SCAN+rVV10 in VASP. The learned potential PET-MAD ranked its faces and endings, and with D3 chose the arrangement, and but for magnetic metals and some other magnets set the film's thinning and inner displacements and each slab's far face, which DFT holds as they are. r²SCAN+rVV10 in our DFT code (PAW, 480 eV, dipole correction) relaxed up to 6 Å on each side of the interface, and the same atoms of each slab alone, for up to three pairs of endings. The values are those of the pair with the highest work of separation less the cost of its two cuts, which is the potential's less what the bare slabs gain in DFT.", "check_against_measurements": {"summary": "The works were compared with published values for 30 pairs. The 6 pairs of solid elements, whose values rest on estimated surface energies, were 0.27 J/m² off (root mean square), but the 24 of a metal on a carbide, nitride or boride, mostly measured as liquid drops and then raised by 28% (the median by which the solid metals' calculated surface energies exceed their liquids' measured surface tensions), were 1.3 J/m² too high on average, and their differences hardly beat predicting none (1.15 against 1.26 J/m²). The work functions of 41 faces, nearly all of elements, were 0.31 eV off, and 0.11 eV too low on average. Works between other compounds, and the distance, are unchecked. About a fifth of the library was added after this comparison: most of its magnets, ordered alloys and semimetals, every crystal of over 24 atoms, and those with Pr, Nd or a noble gas.", "properties": {"work of separation": {"bar": "missed, with an error in a change of 1.18 J/m², against a bar of 0.45 and 1.44 for predicting no change", "least_change_taken_as_resolved": "1.45 J/m²"}, "contact potential": {"bar": "missed, with an error in a change of 0.41 eV, against a bar of 0.30 and 0.82 for predicting no change", "least_change_taken_as_resolved": "0.45 eV"}}}, "warnings": ["Nothing tests how far the two crystals would react in time, or whether this interface could be grown. Other faces, endings or oxygen contents can give very different values."], "substrate": {"formula": "PdGa", "space_group": "P2_13", "lattice_lengths_A": [4.889, 4.889, 4.889], "face": "(100)", "cells_in_the_ending": 1, "outer_planes_before_relaxing": "PdGa, PdGa at 1.0 Å, PdGa at 2.5 Å", "on_the_relaxed_bare_face": "each element's outermost atom lies at a depth of 0.0 Å for Ga and 0.0 Å for Pd", "bare_work_function_eV": 4.55}, "film": {"formula": "Cd", "space_group": "P6_3/mmc", "lattice_lengths_A": [2.981, 2.981, 5.549], "face": "(0001)", "cells_in_the_ending": 1, "outer_planes_before_relaxing": "Cd, Cd at 2.8 Å", "note": "The lattice lengths are the unstrained crystal's, and the bare levels the strained film's.", "bare_work_function_eV": 3.99}, "fit": "15 cells of Cd(0001) on 5 of PdGa(100), with [25-70] along [012], in 119.5 Å² and 175 atoms; the film is strained by +3.7% and −0.2% in the plane and −4.1% along its normal", "values": {"work_of_separation_J_per_m2": 1.46, "shortest_distance_across_A": 2.71, "contact_potential_eV": -0.56}, "standard_errors": {}, "definitions": {"work_of_separation_J_per_m2": "The energy to part the interface into two relaxed slabs, with the film still strained.", "shortest_distance_across_A": "The shortest distance between an atom of the substrate and one of the film.", "contact_potential_eV": "The film's work function less the substrate's, on the bare faces that join."}, "search": ["the learned potential PET-MAD, with D3's dispersion, relaxed 32 placings, and has a work of separation of 1.82 J/m² for this one", "PdGa ends, before relaxing and in one cell of its face, in PdGa, PdGa at 1.0 Å, PdGa at 2.5 Å", "Cd ends, before relaxing and in one cell of its face, in Cd, Cd at 2.8 Å"], "other_endings": [], "bonding": "shortest distance across 2.71 Å (Cd–Pd, the film's atom first); contacts within 1.17 times their covalent radii and 0.7 Å of both atoms' shortest: Cd–Pd 18.4 per nm² at 2.71–3.28 Å, Cd–Ga 10.9 per nm² at 2.74–3.10 Å", "structure": {"cell_A": [[4.889, 9.779, 0.0], [-9.779, 4.889, 0.0], [0.0, 0.0, 38.4]], "symbols": "Pd Ga Ga Pd Pd Ga Ga Pd Pd Ga Ga Pd Pd Ga Ga Pd Pd Ga Ga Pd Pd Ga Ga Pd Pd Ga Ga Pd Pd Ga Ga Pd Pd Ga Ga Pd Pd Ga Ga Pd Pd Ga Ga Pd Pd Ga Ga Pd Pd Ga Ga Pd Pd Ga Ga Pd Pd Ga Ga Pd Pd Ga Ga Pd Pd Ga Ga Pd Pd Ga Ga Pd Pd Ga Ga Pd Pd Ga Ga Pd Pd Ga Ga Pd Pd Ga Ga Pd Pd Ga Ga Pd Pd Ga Ga Pd Pd Ga Ga Pd Cd Cd Cd Cd Cd Cd Cd Cd Cd Cd Cd Cd Cd Cd Cd Cd Cd Cd Cd Cd Cd Cd Cd Cd Cd Cd Cd Cd Cd Cd Cd Cd Cd Cd Cd Cd Cd Cd Cd Cd Cd Cd Cd Cd Cd Cd Cd Cd Cd Cd Cd Cd Cd Cd Cd Cd Cd Cd Cd Cd Cd Cd Cd Cd Cd Cd Cd Cd Cd Cd Cd Cd Cd Cd Cd", "substrate_atoms": 100, "positions_from_the_learned_potential_A": [[-4.11, 9.15, 7.57], [-3.21, 6.74, 7.52], [-1.65, 9.06, 8.21], [-0.74, 6.64, 8.42], [-3.16, 5.65, 9.91], [-4.14, 8.12, 9.9], [-0.78, 5.67, 10.78], [-1.74, 8.07, 10.85], [-4.19, 9.08, 12.26], [-3.21, 6.57, 12.33], [-1.7, 9.03, 13.2], [-0.72, 6.62, 13.25], [-3.18, 5.61, 14.71], [-4.13, 8.1, 14.74], [-0.75, 5.64, 15.62], [-1.74, 8.04, 15.64], [-4.2, 9.04, 17.13], [-3.23, 6.58, 17.23], [-1.74, 9.03, 17.97], [-0.66, 6.69, 18.01], [-4.11, 14.04, 7.57], [-3.21, 11.63, 7.52], [-6.54, 4.17, 8.21], [-0.74, 11.53, 8.42], [-3.16, 10.54, 9.91], [-4.14, 13.01, 9.9], [-0.78, 10.56, 10.78], [-1.74, 12.96, 10.85], [-4.19, 13.97, 12.26], [-3.21, 11.46, 12.33], [-6.59, 4.14, 13.22], [-0.72, 11.52, 13.26], [-3.18, 10.5, 14.7], [-4.13, 13.02, 14.76], [-0.77, 10.56, 15.62], [-1.75, 12.96, 15.68], [-4.19, 13.99, 17.2], [-3.33, 11.46, 17.16], [-6.58, 4.22, 17.99], [-0.9, 11.48, 18.09], [0.78, 4.26, 7.57], [-8.1, 6.74, 7.52], [-6.54, 9.06, 8.21], [-5.63, 6.64, 8.42], [-8.05, 5.65, 9.91], [0.75, 3.23, 9.9], [-5.67, 5.67, 10.78], [-6.63, 8.07, 10.85], [0.7, 4.19, 12.26], [-8.1, 6.57, 12.33], [-6.58, 9.02, 13.21], [-5.61, 6.62, 13.27], [-8.05, 5.62, 14.72], [0.76, 3.21, 14.76], [-5.65, 5.67, 15.68], [-6.63, 8.06, 15.69], [0.74, 4.2, 17.15], [-8.12, 6.62, 17.28], [-6.57, 9.13, 18.01], [-5.66, 6.64, 18.16], [0.78, 9.15, 7.57], [1.67, 6.74, 7.52], [3.24, 9.06, 8.21], [-5.63, 11.53, 8.42], [1.73, 5.65, 9.91], [0.75, 8.12, 9.9], [-5.67, 10.56, 10.78], [3.15, 8.07, 10.85], [0.7, 9.08, 12.26], [1.68, 6.57, 12.33], [3.19, 9.04, 13.21], [-5.61, 11.52, 13.27], [1.73, 5.61, 14.69], [0.77, 8.11, 14.7], [-5.65, 10.56, 15.67], [3.18, 8.1, 15.67], [0.7, 9.11, 17.05], [1.67, 6.64, 17.09], [3.12, 9.21, 18.0], [-5.71, 11.62, 18.16], [-4.11, 4.26, 7.57], [-3.21, 1.85, 7.52], [-1.65, 4.17, 8.21], [-0.74, 1.75, 8.42], [1.73, 10.54, 9.91], [-4.14, 3.23, 9.9], [-0.78, 0.78, 10.78], [-1.74, 3.18, 10.85], [-4.19, 4.19, 12.26], [-3.21, 1.68, 12.33], [-1.7, 4.13, 13.22], [-0.72, 1.74, 13.27], [1.73, 10.52, 14.7], [-4.13, 3.21, 14.76], [-0.75, 0.8, 15.67], [-1.75, 3.18, 15.68], [-4.18, 4.17, 17.17], [-3.3, 1.74, 17.32], [-1.69, 4.28, 17.97], [-0.78, 1.83, 18.08], [-6.99, 8.09, 30.88], [-5.42, 8.61, 28.15], [-7.02, 8.08, 25.53], [-5.42, 8.58, 22.93], [-7.05, 7.93, 20.43], [-4.05, 7.44, 30.88], [-2.49, 7.96, 28.15], [-4.08, 7.42, 25.53], [-2.51, 8.01, 22.94], [-3.9, 7.8, 19.93], [-1.12, 6.79, 30.88], [0.45, 7.31, 28.15], [-1.15, 6.77, 25.53], [0.51, 7.32, 22.87], [-1.23, 6.74, 20.64], [-8.94, 5.81, 30.88], [-7.38, 6.33, 28.15], [-8.97, 5.79, 25.53], [-7.44, 6.36, 23.0], [-9.09, 5.58, 20.07], [-6.01, 5.16, 30.88], [-4.44, 5.68, 28.15], [-6.04, 5.14, 25.53], [-4.4, 5.72, 22.88], [-6.21, 5.18, 20.58], [-3.08, 4.5, 30.88], [-1.51, 5.02, 28.15], [-3.11, 4.49, 25.53], [-1.52, 4.95, 22.91], [-3.4, 4.82, 20.0], [-0.14, 3.85, 30.88], [1.42, 4.37, 28.15], [-0.17, 3.84, 25.53], [1.38, 4.41, 22.77], [-0.22, 3.63, 20.24], [3.77, 8.41, 30.88], [-4.44, 13.83, 28.15], [3.74, 8.4, 25.53], [-4.42, 13.81, 22.72], [3.37, 8.17, 20.57], [-3.08, 12.65, 30.88], [-6.4, 3.39, 28.15], [-3.11, 12.64, 25.53], [-6.42, 3.42, 23.01], [-3.4, 12.62, 19.8], [-0.14, 12.0, 30.88], [-3.47, 2.74, 28.15], [-0.17, 11.99, 25.53], [-3.44, 2.76, 22.96], [-0.11, 12.21, 20.55], [-2.1, 1.57, 30.88], [-0.53, 2.09, 28.15], [-2.13, 1.56, 25.53], [-0.54, 2.06, 22.92], [-2.3, 1.44, 20.37], [-5.03, 10.37, 30.88], [-3.47, 10.89, 28.15], [-5.06, 10.36, 25.53], [-3.46, 10.97, 22.98], [-5.15, 10.33, 20.53], [-2.1, 9.72, 30.88], [-0.53, 10.24, 28.15], [-2.13, 9.71, 25.53], [-0.48, 10.21, 22.93], [-2.14, 10.09, 20.49], [0.83, 9.07, 30.88], [2.4, 9.59, 28.15], [0.81, 9.05, 25.53], [2.4, 9.59, 22.97], [0.6, 9.0, 19.84], [1.81, 6.13, 30.88], [-6.4, 11.54, 28.15], [1.78, 6.12, 25.53], [-6.42, 11.49, 23.05], [1.56, 5.9, 19.81]], "relaxed_positions_A": [[-4.11, 9.15, 7.57], [-3.21, 6.74, 7.52], [-1.65, 9.06, 8.21], [-0.74, 6.64, 8.42], [-3.16, 5.65, 9.91], [-4.14, 8.12, 9.9], [-0.78, 5.67, 10.78], [-1.74, 8.07, 10.85], [-4.19, 9.08, 12.26], [-3.21, 6.57, 12.33], [-1.69, 9.02, 13.21], [-0.71, 6.62, 13.25], [-3.16, 5.59, 14.7], [-4.14, 8.1, 14.75], [-0.75, 5.64, 15.6], [-1.74, 8.01, 15.65], [-4.21, 9.06, 17.14], [-3.26, 6.59, 17.23], [-1.74, 9.05, 17.94], [-0.66, 6.71, 18.05], [-4.11, 14.04, 7.57], [-3.21, 11.63, 7.52], [-6.54, 4.17, 8.21], [-0.74, 11.53, 8.42], [-3.16, 10.54, 9.91], [-4.14, 13.01, 9.9], [-0.78, 10.56, 10.78], [-1.74, 12.96, 10.85], [-4.19, 13.97, 12.26], [-3.21, 11.46, 12.33], [-6.58, 4.14, 13.22], [-0.71, 11.53, 13.26], [-3.16, 10.48, 14.7], [-4.14, 13.01, 14.76], [-0.77, 10.57, 15.61], [-1.77, 12.94, 15.71], [-4.22, 14.0, 17.21], [-3.37, 11.47, 17.17], [-6.61, 4.26, 17.98], [-0.93, 11.5, 18.12], [0.78, 4.26, 7.57], [-8.1, 6.74, 7.52], [-6.54, 9.06, 8.21], [-5.63, 6.64, 8.42], [-8.05, 5.65, 9.91], [0.75, 3.23, 9.9], [-5.67, 5.67, 10.78], [-6.63, 8.07, 10.85], [0.7, 4.19, 12.26], [-8.1, 6.57, 12.33], [-6.57, 9.02, 13.22], [-5.6, 6.64, 13.28], [-8.03, 5.6, 14.71], [0.76, 3.2, 14.77], [-5.64, 5.68, 15.67], [-6.66, 8.04, 15.73], [0.74, 4.23, 17.15], [-8.16, 6.62, 17.28], [-6.56, 9.16, 18.02], [-5.69, 6.67, 18.2], [0.78, 9.15, 7.57], [1.67, 6.74, 7.52], [3.24, 9.06, 8.21], [-5.63, 11.53, 8.42], [1.73, 5.65, 9.91], [0.75, 8.12, 9.9], [-5.67, 10.56, 10.78], [3.15, 8.07, 10.85], [0.7, 9.08, 12.26], [1.68, 6.57, 12.33], [3.2, 9.03, 13.21], [-5.6, 11.53, 13.28], [1.76, 5.59, 14.69], [0.77, 8.1, 14.7], [-5.65, 10.57, 15.67], [3.17, 8.08, 15.7], [0.68, 9.12, 17.03], [1.65, 6.65, 17.09], [3.08, 9.26, 18.01], [-5.74, 11.66, 18.23], [-4.11, 4.26, 7.57], [-3.21, 1.85, 7.52], [-1.65, 4.17, 8.21], [-0.74, 1.75, 8.42], [1.73, 10.54, 9.91], [-4.14, 3.23, 9.9], [-0.78, 0.78, 10.78], [-1.74, 3.18, 10.85], [-4.19, 4.19, 12.26], [-3.21, 1.68, 12.33], [-1.7, 4.13, 13.22], [-0.7, 1.75, 13.28], [1.76, 10.5, 14.69], [-4.15, 3.21, 14.76], [-0.74, 0.8, 15.66], [-1.77, 3.15, 15.68], [-4.21, 4.18, 17.17], [-3.33, 1.74, 17.29], [-1.71, 4.31, 17.92], [-0.79, 1.88, 18.11], [-7.03, 8.12, 30.98], [-5.46, 8.65, 28.25], [-7.06, 8.11, 25.63], [-5.43, 8.63, 23.03], [-7.08, 7.95, 20.49], [-4.1, 7.47, 30.98], [-2.53, 7.99, 28.25], [-4.12, 7.46, 25.63], [-2.52, 8.05, 23.04], [-3.9, 7.82, 19.93], [-1.16, 6.82, 30.98], [0.41, 7.34, 28.25], [-1.19, 6.81, 25.63], [0.48, 7.35, 22.99], [-1.23, 6.75, 20.7], [-8.99, 5.84, 30.98], [-7.42, 6.36, 28.25], [-9.01, 5.83, 25.63], [-7.41, 6.4, 23.11], [-9.11, 5.61, 20.11], [-6.05, 5.19, 30.98], [-4.48, 5.71, 28.25], [-6.08, 5.18, 25.63], [-4.41, 5.75, 22.95], [-6.23, 5.2, 20.61], [-3.12, 4.54, 30.98], [-1.55, 5.06, 28.25], [-3.15, 4.53, 25.63], [-1.53, 4.99, 23.02], [-3.41, 4.84, 20.01], [-0.18, 3.89, 30.98], [1.38, 4.41, 28.25], [-0.21, 3.87, 25.63], [1.37, 4.45, 22.83], [-0.26, 3.69, 20.26], [3.73, 8.45, 30.98], [-4.48, 13.86, 28.25], [3.7, 8.44, 25.63], [-4.42, 13.87, 22.8], [3.39, 8.22, 20.62], [-3.12, 12.69, 30.98], [-6.44, 3.43, 28.25], [-3.15, 12.67, 25.63], [-6.42, 3.46, 23.12], [-3.38, 12.63, 19.84], [-0.18, 12.04, 30.98], [-3.51, 2.78, 28.25], [-0.21, 12.02, 25.63], [-3.45, 2.77, 23.04], [-0.17, 12.22, 20.62], [-2.14, 1.61, 30.98], [-0.57, 2.13, 28.25], [-2.17, 1.59, 25.63], [-0.53, 2.1, 23.03], [-2.34, 1.47, 20.41], [-5.07, 10.41, 30.98], [-3.51, 10.93, 28.25], [-5.1, 10.39, 25.63], [-3.48, 11.01, 23.07], [-5.18, 10.35, 20.6], [-2.14, 9.75, 30.98], [-0.57, 10.28, 28.25], [-2.17, 9.74, 25.63], [-0.52, 10.25, 23.02], [-2.17, 10.06, 20.52], [0.79, 9.1, 30.98], [2.36, 9.62, 28.25], [0.76, 9.09, 25.63], [2.4, 9.62, 23.05], [0.59, 9.0, 19.82], [1.77, 6.17, 30.98], [-6.44, 11.58, 28.25], [1.74, 6.16, 25.63], [-6.43, 11.54, 23.16], [1.57, 5.92, 19.83]], "largest_force_eV_per_A": 0.028}, "run_times": ["structure search with the learned potential PET-MAD and D3 (175 atoms): 162 s on 16 vCPUs (AMD EPYC).", "r²SCAN+rVV10 relaxation of a slab in our DFT code, 3 runs (75 to 175 atoms): 143 to 905 s each on 16 vCPUs (AMD EPYC, Intel Xeon).", "r²SCAN+rVV10 single point of a slab in our DFT code (175 atoms): 513 s on 60 vCPUs (Intel Xeon).", "r²SCAN+rVV10 single point of a slab in our DFT code, 2 runs (75 to 100 atoms): 177 to 236 s each on 16 vCPUs (AMD EPYC)."]}